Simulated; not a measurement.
{"formula": "CrMn2Co", "space_group": "Fm-3m", "property": "magnetic ground state among collinear orders", "method": {"name": "r²SCAN", "program": "dft", "known_error": "On metals of V to Ni other than oxides and halides in our tests, it told rightly whether a magnet has a net moment or is an antiferromagnet in 82 of 96, made strong magnets' net moments 14% too large on average, and gave moments to 13 of 22 that have no magnetic order. Its competing phases and elements may have used any of our builds. Put on one zero, their energies agreed within 0.13 meV per atom in nine of ten, but about one magnetic run in fifty ended in another state."}, "notes": ["The moments are spins alone, and a site's is that within a sphere whose radius is about 0.4 of its atom's shortest bond.", "The polarisation is averaged over about 0.1 eV.", "r²SCAN puts the magnetic metals Cr, Fe and Co too low in energy beside many of their compounds, so one that has been made can seem unstable, most of all where that element is among its competing phases.", "r²SCAN can give a metal moments that are too large, or that the real one lacks, and can choose the wrong order.", "r²SCAN's large moments on Mn made several metals' volumes over 5% too large in our tests."], "caution": "Some of these results are doubtful; see the notes after them.", "structure": {"cell": {"a": 5.88}, "sites": [["Cr", "4a", 0, 0, 0], ["Mn", "8c", 0.25, 0.25, 0.25], ["Co", "4b", 0.5, 0.5, 0.5]], "relaxed_in": "r²SCAN", "starting_structure": "a calculated one from the Open Quantum Materials Database"}, "values": {"magnetic_order": "ferrimagnetic", "kind_of_order_is_decided_in_this_method": true, "net_moment_μB_per_formula_unit": 5.0, "magnetisation_T": 1.15, "site_moments_μB": {"Cr": -2.9, "Mn": 3.36, "Co": 1.59}, "spin_polarisation_at_fermi_level_percent": 100, "whole_band_gap_of_the_insulating_spin_eV": 0.45, "list_of_orders": [{"order": "the ground state's order (spins opposed in all of the Cr–Mn pairs at 2.55 Å, all of the Co–Cr pairs at 2.94 Å and none of the Mn–Mn pairs at 2.94 Å)", "energy_meV_per_magnetic_atom": 0}, {"order": "spins opposed in half of the Cr–Mn pairs at 2.55 Å, 2/3 of the Co–Cr pairs at 2.94 Å and 2/3 of the Mn–Mn pairs at 2.94 Å (1.2 μB on Co)", "energy_meV_per_magnetic_atom": 399}, {"order": "spins opposed in half of the Cr–Mn pairs at 2.55 Å, 1/3 of the Co–Cr pairs at 2.94 Å and 1/3 of the Mn–Mn pairs at 2.94 Å", "energy_meV_per_magnetic_atom": 404}]}, "ground_state": {"method": "r²SCAN", "program": "dft", "energy_above_hull_meV_per_atom": 2}, "notes_on_the_results": {"notes": ["By their coarse meshes of k-points, the list's energies can be several meV off.", "Spins are opposed in all of the Cr–Mn pairs at 2.55 Å and in all of the Co–Cr pairs at 2.94 Å.", "This is the lowest state found from 11 collinear starts. The list's distances and energies, per Cr or Mn or Co atom, are from rougher runs with fewer k-points, on the structure relaxed from parallel spins. Some spins of a parallel start turned over by themselves, so there is no relaxed parallel state to compare with. One of the rougher runs did end with its spins parallel, at +564 on the list's scale. The list leaves out further states, from +407 up.", "It is a half-metal, with its gap in the minority spin."]}}